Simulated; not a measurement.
{"material": "monolayer PtSe₂ on Au(100)", "family": "contacts to monolayer semiconductors", "design": {"channel": "PtSe2", "contact": "Au", "face": "(100)"}, "system": "monolayer PtSe₂ on Au(100)", "channel": "PtSe₂", "contact": "Au", "contact_structure": "fcc", "contact_face": "(100)", "method": "One unstrained sheet on a slab of the contact, relaxed in r²SCAN+rVV10 by our DFT code, with 0.1 eV of Gaussian smearing, from a structure that the learned potential PET-MAD had chosen and relaxed. The free sheet's HSE06 band edges, with spin–orbit shifts from r²SCAN in VASP, are placed by the electrostatic potential at the sheet's innermost atoms. The values are the cells' weighted mean.", "check_against_measurements": {"summary": "Against published spectra of 18 monolayers on clean conductors (such as those of Bruix et al.), hole barriers were 0.20 eV off (root mean square, and 0.64 at worst), and the change from one channel to another 0.13 eV off, while three monolayer transistors' electron barriers (Xing et al. and Liu et al.) were 0.16 to 0.63 eV under the calculated ones. The change from one contact to another is much less sure: in those spectra it was 0.23 eV off, no better than predicting no change (0.20), and in devices, mostly of thicker flakes that were calculated as one sheet, it was 0.34 eV off against 0.42, a gain that rests on one laboratory's series, with only 5 of 14 large calculated changes measured at half their size or more. One more measured contact gave no result, as its relaxation didn't settle. A later comparison, with one spectrum each of MoSSe, WSSe, PtTe₂, phosphorene, arsenene and PbI₂ (such as that of Sakano et al.), was worse: their hole barriers were 0.38 eV off (0.73 for phosphorene), and a change of channel 0.41 eV, against 0.73 for predicting none. Beyond those, only the dichalcogenides of Mo and W, PtSe₂, InSe and GaSe were compared. The other properties, the metallic compounds and most of the other contacts weren't.", "properties": {"electron barrier": {"bar": "missed, with an error of 0.23 eV in a change of contact in spectra, against 0.20 for predicting no change, though it met the bar in devices and, over all the spectra, for a change of channel", "least_change_taken_as_resolved": "0.45 eV"}, "hole barrier": {"bar": "missed, with an error of 0.23 eV in a change of contact in spectra, against 0.20 for predicting no change, though it met the bar in devices and, over all the spectra, for a change of channel", "least_change_taken_as_resolved": "0.45 eV"}}, "failed": {"a barrier's change between two contacts, against spectra": "an error in a change of 0.23 eV, against a bar of 0.40 and 0.20 for predicting no change, though it beat that against devices"}}, "limits": "This is an ideal, clean and static contact to an undoped sheet, unlike a metal that is evaporated straight onto one. The free sheet's edges are moved rigidly, which leaves out the contact's screening of the gap and the mixing of their states. Barriers read from transistors can be far lower. Only pure Fe, Co and Ni have spin, and no charge density wave is looked for, though a contact's free top layer can relax into one. The sheet can shift one thin slab's work function by up to about 0.3 eV.", "caution": "Some of these results are doubtful; see the notes after them.", "definitions": "The electron barrier is the sheet's conduction edge less the Fermi level, and the hole barrier the Fermi level less its valence edge. The spacing is between the two facing planes of atoms. The work of separation parts the two without letting either relax.", "free_sheet": {"structure": "1T", "lattice_A": [3.684, 3.684], "ionisation_energy_eV": 5.874, "electron_affinity_eV": 4.133}, "values": {"electron_barrier_eV": 0.89, "hole_barrier_eV": 0.851, "work_function_of_slab_underside_eV": 5.188, "vacuum_level_change_on_adding_sheet_eV": -0.252, "rigid_work_of_separation_J_per_m2": 0.884, "spacing_between_outer_planes_A": 2.54}, "cells": [{"contact_thickness": "5 planes", "contact_strains": [0.0245, -0.0363], "area_A2": 141.08, "weight": 0.5, "values": {"electron_barrier_eV": 0.909, "hole_barrier_eV": 0.832, "work_function_of_slab_underside_eV": 5.187, "vacuum_level_change_on_adding_sheet_eV": -0.227, "rigid_work_of_separation_J_per_m2": 0.892, "spacing_between_outer_planes_A": 2.539}, "largest_force_eV_per_A": 0.005, "structure_from_learned_potential": {"cell_A": [[0.0, 6.382, 0.0], [-22.107, 0.0, 0.0], [0.0, 0.0, 27.741]], "symbols": ["Pt", "Se", "Se", "Pt", "Se", "Se", "Pt", "Se", "Se", "Pt", "Se", "Se", "Pt", "Se", "Se", "Pt", "Se", "Se", "Pt", "Se", "Se", "Pt", "Se", "Se", "Pt", "Se", "Se", "Pt", "Se", "Se", "Pt", "Se", "Se", "Pt", "Se", "Se", "Au", "Au", "Au", "Au", "Au", "Au", "Au", "Au", "Au", "Au", "Au", "Au", "Au", "Au", "Au", "Au", "Au", "Au", "Au", "Au", "Au", "Au", "Au", "Au", "Au", "Au", "Au", "Au", "Au", "Au", "Au", "Au", "Au", "Au", "Au", "Au", "Au", "Au", "Au", "Au", "Au", "Au", "Au", "Au", "Au", "Au", "Au", "Au", "Au", "Au", "Au", "Au", "Au", "Au", "Au", "Au", "Au", "Au", "Au", "Au", "Au", "Au", "Au", "Au", "Au", "Au", "Au", "Au", "Au", "Au", "Au", "Au", "Au", "Au", "Au", "Au", "Au", "Au", "Au", "Au", "Au", "Au", "Au", "Au", "Au"], "positions_A": [[-22.321, 4.551, 19.314], [-22.288, 6.686, 20.654], [-20.529, 5.609, 17.907], [-24.163, 7.746, 19.343], [-24.152, 9.867, 20.692], [-22.374, 8.823, 17.961], [-18.616, 4.575, 19.223], [-18.606, 6.697, 20.566], [-16.7, 5.674, 17.924], [-20.466, 7.742, 19.263], [-20.435, 9.887, 20.589], [-18.623, 8.798, 17.892], [-14.892, 4.631, 19.321], [-14.912, 6.774, 20.64], [-13.028, 5.702, 17.977], [-16.76, 7.798, 19.259], [-16.775, 9.922, 20.598], [-14.859, 8.916, 17.973], [-11.195, 4.634, 19.339], [-11.223, 6.747, 20.699], [-9.333, 5.698, 18.048], [-13.035, 7.819, 19.326], [-13.05, 9.956, 20.669], [-11.159, 8.864, 17.999], [-7.53, 4.609, 19.385], [-7.532, 6.738, 20.741], [-5.736, 5.643, 17.978], [-9.365, 7.819, 19.383], [-9.383, 9.944, 20.732], [-7.544, 8.892, 18.04], [-3.884, 4.564, 19.341], [-3.884, 6.675, 20.7], [-2.071, 5.614, 18.0], [-5.704, 7.764, 19.356], [-5.699, 9.892, 20.717], [-3.891, 8.782, 17.993], [-2.581, 5.259, 15.459], [-1.259, 2.623, 15.446], [0.046, -0.006, 15.41], [-5.203, 4.136, 15.398], [-3.889, 1.522, 15.457], [-9.126, 5.643, 15.476], [-7.814, 2.972, 15.474], [-6.49, 0.352, 15.412], [-11.742, 4.514, 15.376], [-10.464, 1.901, 15.454], [-15.623, 6.02, 15.454], [-14.305, 3.358, 15.465], [-13.04, 0.72, 15.409], [-18.221, 4.888, 15.399], [-16.921, 2.282, 15.393], [-20.766, 3.746, 15.424], [-19.486, 1.12, 15.432], [-1.951, 0.751, 13.339], [-0.65, 4.505, 13.339], [-21.456, 1.877, 13.339], [-4.551, 6.006, 13.339], [-3.251, 3.378, 13.339], [-8.452, 1.126, 13.339], [-7.152, 4.88, 13.339], [-5.852, 2.252, 13.339], [-11.053, 0.0, 13.339], [-9.753, 3.754, 13.339], [-14.954, 1.502, 13.339], [-13.654, 5.256, 13.339], [-12.354, 2.628, 13.339], [-17.555, 0.375, 13.339], [-16.255, 4.129, 13.339], [-20.156, 5.631, 13.339], [-18.856, 3.003, 13.339], [-1.3, 2.628, 11.22], [-22.107, 0.0, 11.22], [-20.806, 3.754, 11.22], [-3.901, 1.502, 11.22], [-2.601, 5.256, 11.22], [-7.802, 3.003, 11.22], [-6.502, 0.375, 11.22], [-5.202, 4.129, 11.22], [-10.403, 1.877, 11.22], [-9.103, 5.631, 11.22], [-14.304, 3.378, 11.22], [-13.004, 0.751, 11.22], [-11.704, 4.505, 11.22], [-16.905, 2.252, 11.22], [-15.605, 6.006, 11.22], [-19.506, 1.126, 11.22], [-18.206, 4.88, 11.22], [-0.65, 4.505, 9.094], [-21.456, 1.877, 9.094], [-20.156, 5.631, 9.094], [-3.251, 3.378, 9.094], [-1.951, 0.751, 9.094], [-7.152, 4.88, 9.094], [-5.852, 2.252, 9.094], [-4.551, 6.006, 9.094], [-9.753, 3.754, 9.094], [-8.452, 1.126, 9.094], [-13.654, 5.256, 9.094], [-12.354, 2.628, 9.094], [-11.053, 0.0, 9.094], [-16.255, 4.129, 9.094], [-14.954, 1.502, 9.094], [-18.856, 3.003, 9.094], [-17.555, 0.375, 9.094], [0.0, 0.0, 7.0], [-20.806, 3.754, 7.0], [-19.506, 1.126, 7.0], [-2.601, 5.256, 7.0], [-1.3, 2.628, 7.0], [-6.502, 0.375, 7.0], [-5.202, 4.129, 7.0], [-3.901, 1.502, 7.0], [-9.103, 5.631, 7.0], [-7.802, 3.003, 7.0], [-13.004, 0.751, 7.0], [-11.704, 4.505, 7.0], [-10.403, 1.877, 7.0], [-15.605, 6.006, 7.0], [-14.304, 3.378, 7.0], [-18.206, 4.88, 7.0], [-16.905, 2.252, 7.0]]}, "structure_after_dft": {"cell_A": [[0.0, 6.382, 0.0], [-22.107, 0.0, 0.0], [0.0, 0.0, 27.741]], "symbols": ["Pt", "Se", "Se", "Pt", "Se", "Se", "Pt", "Se", "Se", "Pt", "Se", "Se", "Pt", "Se", "Se", "Pt", "Se", "Se", "Pt", "Se", "Se", "Pt", "Se", "Se", "Pt", "Se", "Se", "Pt", "Se", "Se", "Pt", "Se", "Se", "Pt", "Se", "Se", "Au", "Au", "Au", "Au", "Au", "Au", "Au", "Au", "Au", "Au", "Au", "Au", "Au", "Au", "Au", "Au", "Au", "Au", "Au", "Au", "Au", "Au", "Au", "Au", "Au", "Au", "Au", "Au", "Au", "Au", "Au", "Au", "Au", "Au", "Au", "Au", "Au", "Au", "Au", "Au", "Au", "Au", "Au", "Au", "Au", "Au", "Au", "Au", "Au", "Au", "Au", "Au", "Au", "Au", "Au", "Au", "Au", "Au", "Au", "Au", "Au", "Au", "Au", "Au", "Au", "Au", "Au", "Au", "Au", "Au", "Au", "Au", "Au", "Au", "Au", "Au", "Au", "Au", "Au", "Au", "Au", "Au", "Au", "Au", "Au"], "positions_A": [[-22.313, 4.56, 19.266], [-22.284, 6.695, 20.592], [-20.525, 5.614, 17.859], [-24.151, 7.76, 19.291], [-24.15, 9.882, 20.626], [-22.354, 8.832, 17.918], [-18.618, 4.571, 19.165], [-18.608, 6.691, 20.507], [-16.723, 5.655, 17.858], [-20.464, 7.746, 19.212], [-20.431, 9.886, 20.533], [-18.626, 8.794, 17.84], [-14.91, 4.607, 19.235], [-14.923, 6.748, 20.553], [-13.043, 5.687, 17.909], [-16.767, 7.779, 19.188], [-16.783, 9.907, 20.519], [-14.875, 8.887, 17.898], [-11.211, 4.621, 19.27], [-11.239, 6.738, 20.623], [-9.341, 5.685, 17.996], [-13.054, 7.805, 19.252], [-13.066, 9.944, 20.584], [-11.173, 8.852, 17.95], [-7.539, 4.608, 19.333], [-7.535, 6.738, 20.669], [-5.735, 5.653, 17.945], [-9.375, 7.809, 19.322], [-9.398, 9.935, 20.657], [-7.544, 8.884, 17.996], [-3.875, 4.579, 19.288], [-3.88, 6.692, 20.637], [-2.055, 5.629, 17.959], [-5.703, 7.778, 19.308], [-5.696, 9.907, 20.65], [-3.883, 8.8, 17.952], [-2.59, 5.247, 15.403], [-1.275, 2.626, 15.397], [0.024, 0.001, 15.367], [-5.206, 4.122, 15.368], [-3.896, 1.5, 15.404], [-9.117, 5.642, 15.401], [-7.801, 2.981, 15.408], [-6.494, 0.352, 15.388], [-11.728, 4.503, 15.358], [-10.441, 1.894, 15.395], [-15.61, 6.041, 15.38], [-14.295, 3.367, 15.396], [-13.013, 0.72, 15.384], [-18.214, 4.893, 15.366], [-16.917, 2.293, 15.357], [-20.781, 3.747, 15.37], [-19.489, 1.116, 15.388], [-1.951, 0.751, 13.321], [-0.65, 4.505, 13.321], [-21.456, 1.877, 13.321], [-4.551, 6.006, 13.321], [-3.251, 3.378, 13.321], [-8.452, 1.126, 13.321], [-7.152, 4.88, 13.321], [-5.852, 2.252, 13.321], [-11.053, 0.0, 13.321], [-9.753, 3.754, 13.321], [-14.954, 1.502, 13.321], [-13.654, 5.256, 13.321], [-12.354, 2.628, 13.321], [-17.555, 0.375, 13.321], [-16.255, 4.129, 13.321], [-20.156, 5.631, 13.321], [-18.856, 3.003, 13.321], [-1.3, 2.628, 11.237], [-22.107, 0.0, 11.237], [-20.806, 3.754, 11.237], [-3.901, 1.502, 11.237], [-2.601, 5.256, 11.237], [-7.802, 3.003, 11.237], [-6.502, 0.375, 11.237], [-5.202, 4.129, 11.237], [-10.403, 1.877, 11.237], [-9.103, 5.631, 11.237], [-14.304, 3.378, 11.237], [-13.004, 0.751, 11.237], [-11.704, 4.505, 11.237], [-16.905, 2.252, 11.237], [-15.605, 6.006, 11.237], [-19.506, 1.126, 11.237], [-18.206, 4.88, 11.237], [-0.65, 4.505, 9.158], [-21.456, 1.877, 9.158], [-20.156, 5.631, 9.158], [-3.251, 3.378, 9.158], [-1.951, 0.751, 9.158], [-7.152, 4.88, 9.158], [-5.852, 2.252, 9.158], [-4.551, 6.006, 9.158], [-9.753, 3.754, 9.158], [-8.452, 1.126, 9.158], [-13.654, 5.256, 9.158], [-12.354, 2.628, 9.158], [-11.053, 0.0, 9.158], [-16.255, 4.129, 9.158], [-14.954, 1.502, 9.158], [-18.856, 3.003, 9.158], [-17.555, 0.375, 9.158], [0.0, 0.0, 7.107], [-20.806, 3.754, 7.107], [-19.506, 1.126, 7.107], [-2.601, 5.256, 7.107], [-1.3, 2.628, 7.107], [-6.502, 0.375, 7.107], [-5.202, 4.129, 7.107], [-3.901, 1.502, 7.107], [-9.103, 5.631, 7.107], [-7.802, 3.003, 7.107], [-13.004, 0.751, 7.107], [-11.704, 4.505, 7.107], [-10.403, 1.877, 7.107], [-15.605, 6.006, 7.107], [-14.304, 3.378, 7.107], [-18.206, 4.88, 7.107], [-16.905, 2.252, 7.107]]}}, {"contact_thickness": "6 planes", "contact_strains": [0.0245, -0.0363], "area_A2": 141.08, "weight": 0.5, "values": {"electron_barrier_eV": 0.872, "hole_barrier_eV": 0.87, "work_function_of_slab_underside_eV": 5.19, "vacuum_level_change_on_adding_sheet_eV": -0.276, "rigid_work_of_separation_J_per_m2": 0.875, "spacing_between_outer_planes_A": 2.54}, "largest_force_eV_per_A": 0.007, "structure_from_learned_potential": {"cell_A": [[0.0, 6.382, 0.0], [-22.107, 0.0, 0.0], [0.0, 0.0, 29.864]], "symbols": ["Pt", "Se", "Se", "Pt", "Se", "Se", "Pt", "Se", "Se", "Pt", "Se", "Se", "Pt", "Se", "Se", "Pt", "Se", "Se", "Pt", "Se", "Se", "Pt", "Se", "Se", "Pt", "Se", "Se", "Pt", "Se", "Se", "Pt", "Se", "Se", "Pt", "Se", "Se", "Au", "Au", "Au", "Au", "Au", "Au", "Au", "Au", "Au", "Au", "Au", "Au", "Au", "Au", "Au", "Au", "Au", "Au", "Au", "Au", "Au", "Au", "Au", "Au", "Au", "Au", "Au", "Au", "Au", "Au", "Au", "Au", "Au", "Au", "Au", "Au", "Au", "Au", "Au", "Au", "Au", "Au", "Au", "Au", "Au", "Au", "Au", "Au", "Au", "Au", "Au", "Au", "Au", "Au", "Au", "Au", "Au", "Au", "Au", "Au", "Au", "Au", "Au", "Au", "Au", "Au", "Au", "Au", "Au", "Au", "Au", "Au", "Au", "Au", "Au", "Au", "Au", "Au", "Au", "Au", "Au", "Au", "Au", "Au", "Au", "Au", "Au", "Au", "Au", "Au", "Au", "Au", "Au", "Au", "Au", "Au", "Au", "Au", "Au", "Au", "Au", "Au"], "positions_A": [[-22.316, 4.545, 21.434], [-22.282, 6.679, 22.775], [-20.524, 5.602, 20.027], [-24.158, 7.739, 21.465], [-24.146, 9.861, 22.814], [-22.37, 8.817, 20.082], [-18.612, 4.568, 21.343], [-18.602, 6.69, 22.687], [-16.696, 5.669, 20.045], [-20.461, 7.735, 21.382], [-20.43, 9.88, 22.709], [-18.618, 8.792, 20.012], [-14.889, 4.626, 21.442], [-14.91, 6.768, 22.762], [-13.026, 5.697, 20.1], [-16.757, 7.793, 21.381], [-16.772, 9.915, 22.72], [-14.856, 8.911, 20.094], [-11.194, 4.628, 21.462], [-11.221, 6.742, 22.822], [-9.331, 5.692, 20.171], [-13.033, 7.814, 21.448], [-13.048, 9.951, 22.792], [-11.157, 8.859, 20.122], [-7.529, 4.603, 21.509], [-7.529, 6.732, 22.864], [-5.732, 5.636, 20.103], [-9.364, 7.813, 21.506], [-9.382, 9.939, 22.854], [-7.542, 8.885, 20.164], [-3.88, 4.557, 21.465], [-3.879, 6.669, 22.823], [-2.067, 5.608, 20.122], [-5.7, 7.758, 21.481], [-5.696, 9.886, 22.84], [-3.887, 8.776, 20.117], [-2.583, 5.261, 17.579], [-1.261, 2.626, 17.567], [0.044, -0.004, 17.53], [-5.204, 4.137, 17.521], [-3.89, 1.524, 17.577], [-9.125, 5.642, 17.596], [-7.813, 2.973, 17.596], [-6.491, 0.353, 17.534], [-11.741, 4.513, 17.5], [-10.461, 1.9, 17.575], [-15.62, 6.017, 17.573], [-14.304, 3.356, 17.583], [-13.037, 0.72, 17.53], [-18.221, 4.888, 17.519], [-16.92, 2.28, 17.514], [-20.766, 3.747, 17.544], [-19.488, 1.12, 17.552], [-1.951, 0.751, 15.461], [-0.65, 4.505, 15.461], [-21.456, 1.877, 15.461], [-4.551, 6.006, 15.461], [-3.251, 3.378, 15.461], [-8.452, 1.126, 15.461], [-7.152, 4.88, 15.461], [-5.852, 2.252, 15.461], [-11.053, 0.0, 15.461], [-9.753, 3.754, 15.461], [-14.954, 1.502, 15.461], [-13.654, 5.256, 15.461], [-12.354, 2.628, 15.461], [-17.555, 0.375, 15.461], [-16.255, 4.129, 15.461], [-20.156, 5.631, 15.461], [-18.856, 3.003, 15.461], [-1.3, 2.628, 13.34], [-22.107, 0.0, 13.34], [-20.806, 3.754, 13.34], [-3.901, 1.502, 13.34], [-2.601, 5.256, 13.34], [-7.802, 3.003, 13.34], [-6.502, 0.375, 13.34], [-5.202, 4.129, 13.34], [-10.403, 1.877, 13.34], [-9.103, 5.631, 13.34], [-14.304, 3.378, 13.34], [-13.004, 0.751, 13.34], [-11.704, 4.505, 13.34], [-16.905, 2.252, 13.34], [-15.605, 6.006, 13.34], [-19.506, 1.126, 13.34], [-18.206, 4.88, 13.34], [-0.65, 4.505, 11.22], [-21.456, 1.877, 11.22], [-20.156, 5.631, 11.22], [-3.251, 3.378, 11.22], [-1.951, 0.751, 11.22], [-7.152, 4.88, 11.22], [-5.852, 2.252, 11.22], [-4.551, 6.006, 11.22], [-9.753, 3.754, 11.22], [-8.452, 1.126, 11.22], [-13.654, 5.256, 11.22], [-12.354, 2.628, 11.22], [-11.053, 0.0, 11.22], [-16.255, 4.129, 11.22], [-14.954, 1.502, 11.22], [-18.856, 3.003, 11.22], [-17.555, 0.375, 11.22], [0.0, 0.0, 9.095], [-20.806, 3.754, 9.095], [-19.506, 1.126, 9.095], [-2.601, 5.256, 9.095], [-1.3, 2.628, 9.095], [-6.502, 0.375, 9.095], [-5.202, 4.129, 9.095], [-3.901, 1.502, 9.095], [-9.103, 5.631, 9.095], [-7.802, 3.003, 9.095], [-13.004, 0.751, 9.095], [-11.704, 4.505, 9.095], [-10.403, 1.877, 9.095], [-15.605, 6.006, 9.095], [-14.304, 3.378, 9.095], [-18.206, 4.88, 9.095], [-16.905, 2.252, 9.095], [-21.456, 1.877, 7.0], [-20.156, 5.631, 7.0], [-18.856, 3.003, 7.0], [-1.951, 0.751, 7.0], [-0.65, 4.505, 7.0], [-5.852, 2.252, 7.0], [-4.551, 6.006, 7.0], [-3.251, 3.378, 7.0], [-8.452, 1.126, 7.0], [-7.152, 4.88, 7.0], [-12.354, 2.628, 7.0], [-11.053, 0.0, 7.0], [-9.753, 3.754, 7.0], [-14.954, 1.502, 7.0], [-13.654, 5.256, 7.0], [-17.555, 0.375, 7.0], [-16.255, 4.129, 7.0]]}, "structure_after_dft": {"cell_A": [[0.0, 6.382, 0.0], [-22.107, 0.0, 0.0], [0.0, 0.0, 29.864]], "symbols": ["Pt", "Se", "Se", "Pt", "Se", "Se", "Pt", "Se", "Se", "Pt", "Se", "Se", "Pt", "Se", "Se", "Pt", "Se", "Se", "Pt", "Se", "Se", "Pt", "Se", "Se", "Pt", "Se", "Se", "Pt", "Se", "Se", "Pt", "Se", "Se", "Pt", "Se", "Se", "Au", "Au", "Au", "Au", "Au", "Au", "Au", "Au", "Au", "Au", "Au", "Au", "Au", "Au", "Au", "Au", "Au", "Au", "Au", "Au", "Au", "Au", "Au", "Au", "Au", "Au", "Au", "Au", "Au", "Au", "Au", "Au", "Au", "Au", "Au", "Au", "Au", "Au", "Au", "Au", "Au", "Au", "Au", "Au", "Au", "Au", "Au", "Au", "Au", "Au", "Au", "Au", "Au", "Au", "Au", "Au", "Au", "Au", "Au", "Au", "Au", "Au", "Au", "Au", "Au", "Au", "Au", "Au", "Au", "Au", "Au", "Au", "Au", "Au", "Au", "Au", "Au", "Au", "Au", "Au", "Au", "Au", "Au", "Au", "Au", "Au", "Au", "Au", "Au", "Au", "Au", "Au", "Au", "Au", "Au", "Au", "Au", "Au", "Au", "Au", "Au", "Au"], "positions_A": [[-22.308, 4.554, 21.371], [-22.277, 6.687, 22.696], [-20.516, 5.608, 19.965], [-24.145, 7.754, 21.396], [-24.143, 9.874, 22.73], [-22.347, 8.828, 20.021], [-18.612, 4.563, 21.276], [-18.605, 6.681, 22.614], [-16.718, 5.652, 19.964], [-20.458, 7.74, 21.319], [-20.429, 9.877, 22.639], [-18.617, 8.789, 19.948], [-14.907, 4.6, 21.342], [-14.916, 6.738, 22.66], [-13.038, 5.68, 20.014], [-16.762, 7.772, 21.3], [-16.775, 9.898, 22.628], [-14.872, 8.882, 20.004], [-11.208, 4.614, 21.378], [-11.235, 6.73, 22.726], [-9.339, 5.682, 20.1], [-13.051, 7.798, 21.358], [-13.063, 9.934, 22.688], [-11.17, 8.848, 20.053], [-7.536, 4.603, 21.439], [-7.532, 6.732, 22.774], [-5.73, 5.648, 20.052], [-9.372, 7.804, 21.428], [-9.394, 9.928, 22.762], [-7.54, 8.881, 20.101], [-3.869, 4.573, 21.395], [-3.874, 6.686, 22.74], [-2.05, 5.625, 20.061], [-5.699, 7.772, 21.415], [-5.692, 9.902, 22.753], [-3.878, 8.796, 20.056], [-2.586, 5.244, 17.507], [-1.274, 2.624, 17.501], [0.024, 0.001, 17.47], [-5.206, 4.125, 17.472], [-3.893, 1.501, 17.507], [-9.11, 5.637, 17.506], [-7.797, 2.979, 17.513], [-6.494, 0.355, 17.491], [-11.729, 4.505, 17.46], [-10.437, 1.894, 17.499], [-15.611, 6.038, 17.486], [-14.296, 3.364, 17.5], [-13.015, 0.722, 17.485], [-18.215, 4.894, 17.468], [-16.92, 2.294, 17.461], [-20.781, 3.747, 17.474], [-19.492, 1.116, 17.489], [-1.951, 0.751, 15.422], [-0.65, 4.505, 15.422], [-21.456, 1.877, 15.422], [-4.551, 6.006, 15.422], [-3.251, 3.378, 15.422], [-8.452, 1.126, 15.422], [-7.152, 4.88, 15.422], [-5.852, 2.252, 15.422], [-11.053, 0.0, 15.422], [-9.753, 3.754, 15.422], [-14.954, 1.502, 15.422], [-13.654, 5.256, 15.422], [-12.354, 2.628, 15.422], [-17.555, 0.375, 15.422], [-16.255, 4.129, 15.422], [-20.156, 5.631, 15.422], [-18.856, 3.003, 15.422], [-1.3, 2.628, 13.342], [-22.107, 0.0, 13.342], [-20.806, 3.754, 13.342], [-3.901, 1.502, 13.342], [-2.601, 5.256, 13.342], [-7.802, 3.003, 13.342], [-6.502, 0.375, 13.342], [-5.202, 4.129, 13.342], [-10.403, 1.877, 13.342], [-9.103, 5.631, 13.342], [-14.304, 3.378, 13.342], [-13.004, 0.751, 13.342], [-11.704, 4.505, 13.342], [-16.905, 2.252, 13.342], [-15.605, 6.006, 13.342], [-19.506, 1.126, 13.342], [-18.206, 4.88, 13.342], [-0.65, 4.505, 11.26], [-21.456, 1.877, 11.26], [-20.156, 5.631, 11.26], [-3.251, 3.378, 11.26], [-1.951, 0.751, 11.26], [-7.152, 4.88, 11.26], [-5.852, 2.252, 11.26], [-4.551, 6.006, 11.26], [-9.753, 3.754, 11.26], [-8.452, 1.126, 11.26], [-13.654, 5.256, 11.26], [-12.354, 2.628, 11.26], [-11.053, 0.0, 11.26], [-16.255, 4.129, 11.26], [-14.954, 1.502, 11.26], [-18.856, 3.003, 11.26], [-17.555, 0.375, 11.26], [0.0, 0.0, 9.184], [-20.806, 3.754, 9.184], [-19.506, 1.126, 9.184], [-2.601, 5.256, 9.184], [-1.3, 2.628, 9.184], [-6.502, 0.375, 9.184], [-5.202, 4.129, 9.184], [-3.901, 1.502, 9.184], [-9.103, 5.631, 9.184], [-7.802, 3.003, 9.184], [-13.004, 0.751, 9.184], [-11.704, 4.505, 9.184], [-10.403, 1.877, 9.184], [-15.605, 6.006, 9.184], [-14.304, 3.378, 9.184], [-18.206, 4.88, 9.184], [-16.905, 2.252, 9.184], [-21.456, 1.877, 7.13], [-20.156, 5.631, 7.13], [-18.856, 3.003, 7.13], [-1.951, 0.751, 7.13], [-0.65, 4.505, 7.13], [-5.852, 2.252, 7.13], [-4.551, 6.006, 7.13], [-3.251, 3.378, 7.13], [-8.452, 1.126, 7.13], [-7.152, 4.88, 7.13], [-12.354, 2.628, 7.13], [-11.053, 0.0, 7.13], [-9.753, 3.754, 7.13], [-14.954, 1.502, 7.13], [-13.654, 5.256, 7.13], [-17.555, 0.375, 7.13], [-16.255, 4.129, 7.13]]}}], "notes_on_the_results": {"known_limit": "For monolayer PtSe₂ on Au(100), the barriers depend on where in the sheet its HSE06 edges are lined up. If r²SCAN+rVV10's potential is read at the face that is away from the contact, in place of the innermost atoms, the electron barrier is about 0.14 eV lower, and the hole barrier as much higher, which is 8% of the sheet's gap. Which reading is the better is untested here, so that is an uncertainty, and not a correction. Both come from the same runs of our DFT code, and differ because the contact doesn't shift the potential evenly through the sheet.", "notes": ["some of the sheet's atoms lie about a bond's length from the contact's, so mixed states may lie in its gap"]}, "run_times": ["starting structure from the learned potential PET-MAD, 2 runs (121 to 138 atoms): 43 to 63 s each on 16 vCPUs (AMD EPYC, Intel Xeon).", "r²SCAN+rVV10 relaxation in our DFT code, 2 runs (121 to 138 atoms): 985 to 1,119 s each on 60 vCPUs (AMD EPYC, Intel Xeon).", "r²SCAN+rVV10 single point in our DFT code, 2 runs (121 to 138 atoms): 312 to 360 s each on 60 vCPUs (AMD EPYC).", "r²SCAN+rVV10 single points on the whole and its two parts in our DFT code, 2 runs (121 to 138 atoms): 282 to 327 s each on 60 vCPUs (Intel Xeon)."]}